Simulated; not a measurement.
{"formula": "PuS2Br2", "space_group": "C2/m", "property": "magnetic ordering temperature, exchange couplings and magnons", "method": {"name": "r²SCAN+rVV10 fit to collinear orders' energies, with a classical Monte Carlo", "program": "The DFT code and UppASD 6.0.2", "known_error": "Our tests had too few crystals with such spins to give its error."}, "notes": ["These values belong to the calculated collinear order, which may well not be the real one, and another order would have others.", "The couplings are from the energies of collinear orders, with the relaxed crystal held. 14 runs were made, in cells of up to 20 atoms. The k-meshes have 32 to 80 points.", "The Curie–Weiss temperature is much rougher than an ordering temperature, and can have the wrong sign where couplings compete.", "With the same couplings, quantum spins S would have mean-field and Curie–Weiss temperatures (S + 1)/S times as large as these classical ones.", "The remaining notes are on the crystal's structure and ground state.", "A partly filled 5f shell has several states in r²SCAN, and a calculation can end in one that is up to 0.1 eV per atom above the lowest, with another gap and another ranking of the magnetic orders.", "r²SCAN puts the filled 5f levels of plutonium too high and the empty ones too low, so the real gap may be much wider than r²SCAN's, as it was by 1.5 to 2 eV in our tests of three dioxides.", "r²SCAN+rVV10 can choose the wrong magnetic order, or give one to a crystal that really has none."], "caution": "Some of these results are doubtful; see the notes after them.", "structure": {"cell": {"a": 7.147, "b": 12.669, "c": 6.976, "beta": 111.66}, "sites": [["Pu", "4g", 0, 0.1478, 0], ["S", "4i", 0.1169, 0, 0.3113], ["S", "4i", 0.3051, 0, 0.1516], ["Br", "8j", 0.2618, 0.3068, 0.249]], "relaxed_in": "r²SCAN+rVV10", "starting_structure": "a calculated one from the Alexandria database"}, "values": {"neel_temperature_K": null}, "ground_state": {"method": "r²SCAN+rVV10", "program": "dft", "energy_above_hull_meV_per_atom": 22, "magnetic_order": "antiferromagnetic", "kind_of_order_is_decided_in_this_method": false}, "notes_on_the_results": {"notes": ["The fit is too poor for any of the figures below to be given as a value. Such a misfit comes from couplings of more than two spins, from orbitals that are filled differently in different orders, or from longer couplings than could be fitted.", "They are fitted to E = −Σ J e·e over pairs of unit vectors, so a positive J favours parallel spins. There are 6 couplings, out to 7.3 Å, which take in those of longer bonds. Of the couplings, 5 are too small to tell from none, and taken as none. The fit misses the energies by 49 meV per spin, where those energies span 160 meV per spin. The spins are Pu 4.0 μB, by the orders' net moments. Spin–orbit coupling is left out, and the functional describes the f moments of Pu badly, so what follows may be far from the truth.", "The chief couplings in meV, each with the first atom's number of such neighbours: Pu–Pu −46.8 (1 at 3.75 Å).", "All of one atom's couplings add up to: Pu −46.8 meV.", "Cooled in UppASD, the model ends in a spiral or canted state, 47 meV per spin below this order. In that state the Pu–Pu pairs at 3.75 Å that are parallel in this order have a mean cosine of −1.00. The gain is under twice what the fit misses its own energies by, so it doesn't show which state is really lower.", "In a classical Monte Carlo (UppASD) it is disordered even at a twenty-fifth of the 181 K of mean field, so no ordering temperature or magnons are given. Its couplings of over a twentieth of the strongest join the spins only into small groups. The Curie–Weiss temperature is −181 K for these classical spins.", "The remaining notes are on the crystal's structure and ground state.", "The ground state's moments on plutonium are the spins alone, without the orbital moments that spin–orbit coupling brings. The real moments on plutonium, and their order, may be quite different, or they may vanish.", "The magnetic order is undecided, since the lowest states are too close to rank with confidence."]}, "run_times": {"this_property": ["r²SCAN+rVV10 single point, 14 runs (spin-polarised): from 37 s (10 atoms, 80 k-points) to 4.1 min (20 atoms, 32 k-points) on 16 vCPUs, summing to 23 min.", "UppASD, classical Heisenberg Monte Carlo temperature scan with the model's ground state (4 spins and 2 couplings per cell, supercells of some thousands of spins): 19 s on 16 vCPUs (AMD EPYC).", "Together these used 6.2 vCPU-hours."]}}